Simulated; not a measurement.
{"formula": "SrZnF4", "space_group": "I4_1/a", "property": "point defect", "of": {"defect": "Zn vacancy"}, "method": {"name": "r²SCAN supercell at one k-point, searched from several starting structures in PBEsol, corrected for its size, and set against HSE06's band edges", "program": "VASP 6.6.1, with our DFT code for the band edges and the permittivity, and pydefect 0.10.1 for the correction"}, "notes": ["Charges from +2 to −2 were calculated, in a supercell of 60 atoms whose images lie 10.4 Å apart. There, at one mean-value k-point, away from Γ, VASP relaxed 26 defect structures with PBEsol, and then, with r²SCAN, the best at each charge that the defect held. A relaxation stops, often at its first step in the second functional, once it is predicted to gain under 4 meV more in the first or 8 meV in the second, and that gain is counted. One that runs out of steps may have up to 50 meV left. The size correction (after Kumagai and Oba) uses a static permittivity of 8.0 to 11.6 by axis.", "Only the nearest neighbours are listed, so longer bonds may be left out.", "The remaining notes are on the crystal's structure and ground state.", "The gap of a halide in r²SCAN is typically 25 to 35% too narrow, by our tests."], "caution": "Some of these results are doubtful; see the notes after them.", "structure": {"origin_choice": 2, "cell": {"a": 5.445, "c": 11.635}, "sites": [["Sr", "4a", 0, 0.25, 0.125], ["Zn", "4b", 0, 0.25, 0.625], ["F", "16f", 0.1638, -0.0036, 0.7103]], "relaxed_in": "r²SCAN", "starting_structure": "a measured one from the Crystallography Open Database"}, "values": {"stable_charges": null, "transition_levels": null, "formation_energy_with_fermi_level_at_valence_band_top_eV": null, "formation_energy_with_fermi_level_in_mid_gap_eV": null}, "ground_state": {"method": "r²SCAN", "program": "our DFT code", "energy_above_hull_meV_per_atom": 17, "magnetic_order": "none"}, "notes_on_the_results": {"notes": ["The band edges are HSE06's, by our DFT code, 7.6 eV apart. Aligned by the mean electrostatic potential, HSE06's valence-band top lies 1.23 eV below r²SCAN's, and its conduction-band bottom 0.48 eV above r²SCAN's, whose gap is 5.89 eV with the supercell's settings. Unless it is said below, a deep level stays put while those edges move, so its depth changes by that edge's shift.", "The defect's levels aren't settled, since at a charge of +2 the whole cell rearranged. Started from the same rearrangement, the perfect supercell gains nothing that matters in PBEsol, so the rearrangement is the defect's own, and reaches too far for this cell.", "The study goes on without counting those runs of the defect, so none of the numbers below is settled. That leaves no calculated state at a charge of +2, though one there may be stable. It may lie far lower, so any formation energy below may be far too high, and any charge beyond those that were calculated is a guess. As the Fermi level rises through the gap, the defect's charge goes from 0 to −1, then −2. (0/−1) lies 1.78 eV above the valence-band top and 5.83 eV below the conduction-band bottom. (−1/−2) lies 1.91 eV above the valence-band top and 5.69 eV below the conduction-band bottom.", "At a charge of −2, its 4 nearest F (at first 1.92 Å away) move about 0.4 Å outwards. At a charge of −1, with one unpaired electron and 95% of the atoms' spin on two F, one F atom nearby moves 1.0 Å, and then has 1 F at 2.02 Å and 1 Zn at 2.21 Å, while 3 other F atoms move 0.5 to 0.7 Å. At a charge of 0, one F atom nearby moves 2.4 Å, into the empty site, and then has 2 F at 1.70 Å.", "Formation energy, not settled: −0.45 eV with the Fermi level in mid-gap (3.46 eV at the valence-band top and −8.06 eV at the conduction-band bottom), under the conditions of growth that favour the defect most, with a chemical potential, counted from the element at 0 K, of −5.59 eV for Zn, in equilibrium with F₂ gas at 1000 K and 1 bar and solid ZnF₂ from the Materials Project. Under the conditions that favour it least, it costs 5.59 eV more. Where the energy is below zero, the defect would form until it had moved the Fermi level. These energies put the crystal 17 meV per atom above its competing phases of other formulas, which is within the functional's error, so it is taken as level with them, which narrows the chemical potentials' range or fixes them.", "At a charge of −1 the defect can capture an electron from the conduction-band bottom, which frees 5.69 eV. Its luminescence isn't settled, since its levels aren't, so these numbers are only for information. The atoms then move, by 9.7 amu^½ Å in mass-weighted distance, and give 3.19 eV to phonons, so the emission peaks at 2.50 eV. Of that relaxation, 0.78 eV is the correction for the cell's size, mostly for the ions' polarisation beyond it. The motion and its forces are only those within the cell. By the forces that set off that motion, the phonons' mean energy is 44 meV, and so the Huang–Rhys factor is 72. That makes the band 0.89 eV wide at half its height in the cold, and 1.06 eV at 300 K. The two states' parabolas cross 0.49 eV up, which is the classical barrier to capture without light. Any error in HSE06's gap passes into these energies.", "At a charge of +2 at least one starting structure didn't settle, or rearranged the whole cell, and is left out. At a charge of 0 or above, the vacancy's holes can bond the anions around it in many ways. So further starting structures brought those anions together, or moved one towards the empty site. The most promising new structures, if any, were also relaxed in r²SCAN, and count where it finds them clearly lower. A still lower one isn't ruled out.", "These further numbers aren't settled. A state at a charge of +1 isn't counted, since a carrier is too loosely held for this method to be trusted on its energy. If it is counted, then by r²SCAN's own states, at +1, 0, −1 and −2, (+1/0) lies 0.13 eV above the valence-band top. A carrier in a wide orbital is counted from its band edge there, and moves with it from r²SCAN to HSE06. The energy of so spread a hole depends on the cell. At its one k-point, the perfect crystal's highest filled level lies 0.11 eV below the valence-band top.", "Another form of this crystal is 2 meV per atom lower, so this one may be unstable to a distortion that this supercell can't hold."], "on_the_method": {"known_error": "This sort of defect wasn't checked systematically, but donors' levels deeper than 0.1 eV were 0.4 eV from measured ones on average, and anion vacancies' 0.6 eV; formation energies were 0.5 eV off for Schottky and Frenkel pairs, nearly all in halides, and a like calculation of neutral oxygen vacancies was 0.8 eV off."}}, "run_times": {"this_property": ["Our DFT code, r²SCAN single point (12 atoms, 75 k-points): 8 s on 4 vCPUs (AMD EPYC).", "Our DFT code, HSE06 single point with band energies (12 atoms, 32 k-points, bands at 1 k-point): 25 s on 16 vCPUs (AMD EPYC).", "Our DFT code, r²SCAN single point with band energies (12 atoms, 128 k-points, bands at 4 k-points): 9 s on 4 vCPUs (AMD EPYC).", "Our DFT code, r²SCAN DFPT Γ-point phonons, permittivity and Born charges with their ground state (12 atoms, 75 k-points, further k-points of its own for the field's response): 16 s on 16 vCPUs (AMD EPYC).", "pydefect, finite-size charge corrections, 25 runs: 2 to 3 s each on 4 vCPUs, summing to 57 s.", "Its runs, timed or not, include those on the perfect crystal, and any on an element, but not those behind its hull of competing phases."]}}